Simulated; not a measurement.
{"material": "amorphous Si₆₈Al₂₀Y₁₂ oxide", "family": "silicate glasses and oxynitrides", "design": {"base": "Si", "second": "Y", "second_percent": 12, "third": "Al", "third_percent": 20, "fourth": null, "fourth_percent": 0, "nitrogen": 0}, "nominal_atomic_percent": {"Al": 7.04, "O": 64.79, "Si": 23.94, "Y": 4.23}, "method": "One cell of this glass, which learned potentials quenched from the melt and DFT then relaxed. One cell's values scatter about the glass's. Springs kept the hot anions from pairing. So fast a quench leaves more disorder than a real glass has, and the composition may really crystallise or unmix. VASP then calculated the cells in r²SCAN+rVV10 at one k-point, without spin. A cell counts as relaxed if no force is over 0.15 eV/Å. A learned potential proposes how the ions follow a strain or a field, and directions in which it slides are pinned. That can leave one cell's modulus a fifth too high. The moduli are Voigt's averages, an upper bound. Neighbours are counted within 1.32 times the cation's usual distance to its three nearest anions, and their means are over the cations. The mean bond length averages each kind of bond's median. The formation energy is from the elements' crystals and molecules, whose runs had their own cutoff and k-meshes, with no correction. The electrons' responses are plain r²SCAN's. The spectrum is of independent electrons on a finer mesh, with the empty bands raised by HSE06's shift. Tauc's line is fitted where α is 30,000 to 200,000 per cm, and no gap is given where it ends well below the cells' lowest transitions. The index is at 633 nm, from ε∞ in a finite field, with that spectrum's dispersion.", "check_against_measurements": {"summary": "Against measurements on dense films and bulk glasses of oxides and oxynitrides, this method's mean error, and its root-mean-square error in a change, were: density 1% low and 5% (45 cases); Young's modulus 18% low and 21% (29 cases); index 1% high and 3% (34 cases); dielectric constant κ 3% low and 37% (76 cases); Tauc gap 13% low and 23% (31 cases, and 1 with no value). Over amorphous materials of all sorts, they were 1% high and 2% for 50 bond lengths, and 1% high and 13% for 53 coordination numbers. No formation energy or thermal conductivity was compared.", "properties": {"density": {"bar": "met", "least_change_taken_as_resolved": "12%"}, "Young's modulus": {"bar": "missed, with an error in a change of 21% (23% among films), against a bar of 11% and 64% for predicting no change", "least_change_taken_as_resolved": "26%"}, "refractive index": {"bar": "missed, with an error in a change of 4.1% among films, against a bar of 3.5% and 19% for predicting no change", "least_change_taken_as_resolved": "7%"}, "dielectric constant κ": {"bar": "missed, with an error in a change of 37% (45% among films), against a bar of 15% and 90% for predicting no change", "least_change_taken_as_resolved": "57%"}, "Tauc gap": {"bar": "missed, with an error in a change of 23%, against a bar of 9% and 39% for predicting no change", "least_change_taken_as_resolved": "26%"}, "mean bond length": {"bar": "missed, with an error in a change of 2.7% among films, against a bar of 2% and 22% for predicting no change", "least_change_taken_as_resolved": "4%"}, "mean coordination number": {"bar": "missed, with an error in a change of 13% (15% among films), against a bar of 10% and 69% for predicting no change", "least_change_taken_as_resolved": "17%"}}}, "atoms_in_the_cell": {"Al": 7, "O": 66, "Si": 24, "Y": 5}, "density_g_per_cm3": 2.833, "youngs_modulus_gpa": 74.82, "mean_coordination": 4.333, "mean_bond_length_angstrom": 1.795, "formation_energy_ev_per_atom": -3.104, "bulk_modulus_gpa": 52.258, "shear_modulus_gpa": 29.658, "failures": [], "structure_from_the_learned_potential": {"cubic_cell_side_angstrom": 11.202, "positions_angstrom": {"Al": [[7.901, 4.276, 9.377], [5.812, 3.612, 0.96], [5.365, 7.353, 0.681], [3.063, 4.168, 4.348], [0.137, 7.54, 5.626], [7.267, 1.988, 10.52], [5.036, 10.614, 3.93]], "O": [[11.154, 9.821, 0.276], [7.051, 2.463, 4.529], [10.307, 2.177, 4.997], [6.841, 4.978, 8.252], [10.618, 2.432, 7.619], [8.756, 6.14, 1.556], [10.715, 4.496, 1.14], [5.984, 1.809, 0.644], [7.96, 2.527, 8.867], [5.51, 7.132, 7.793], [8.694, 1.481, 0.16], [6.499, 3.971, 2.464], [9.017, 9.085, 10.312], [6.443, 0.793, 9.183], [6.904, 3.765, 10.782], [7.967, 7.297, 8.654], [1.152, 6.605, 6.645], [9.109, 9.95, 4.404], [6.217, 6.781, 2.085], [8.821, 2.65, 2.597], [5.466, 10.669, 0.014], [7.552, 6.38, 6.144], [2.501, 9.615, 10.802], [4.443, 3.08, 4.792], [1.362, 8.115, 4.046], [9.177, 4.298, 6.454], [5.012, 0.684, 5.169], [4.242, 10.462, 8.924], [4.08, 3.719, 1.071], [1.735, 1.341, 7.087], [3.435, 1.183, 0.377], [3.453, 9.931, 4.398], [8.173, 0.597, 6.939], [2.42, 5.577, 3.392], [0.427, 4.209, 5.768], [5.012, 6.492, 10.46], [6.505, 9.782, 3.797], [1.079, 10.889, 4.462], [1.436, 4.318, 8.132], [1.926, 9.873, 8.149], [2.009, 2.795, 3.887], [3.725, 5.356, 8.566], [2.046, 7.48, 1.499], [11.172, 8.535, 9.117], [2.923, 4.77, 5.954], [11.108, 9.068, 6.454], [3.093, 3.128, 9.893], [8.186, 0.041, 2.322], [4.692, 0.296, 2.475], [2.108, 9.952, 2.142], [6.599, 9.363, 9.273], [6.063, 2.257, 6.923], [4.31, 8.601, 1.18], [3.384, 7.91, 9.038], [7.118, 7.768, 0.086], [10.681, 1.154, 1.861], [1.668, 5.167, 10.495], [0.675, 1.499, 9.717], [10.899, 11.058, 7.911], [9.47, 4.762, 9.746], [8.394, 4.783, 4.089], [8.308, 8.596, 2.315], [9.958, 6.629, 5.189], [1.499, 2.683, 0.903], [10.65, 7.17, 0.135], [11.193, 6.428, 2.652]], "Si": [[7.235, 1.536, 7.78], [7.668, 7.296, 1.658], [1.543, 6.801, 2.881], [7.704, 8.34, 9.838], [3.025, 9.436, 9.225], [10.545, 8.635, 10.631], [6.973, 6.432, 7.654], [0.518, 1.314, 8.124], [10.4, 3.253, 6.212], [2.557, 4.576, 9.325], [10.349, 6.059, 1.289], [4.469, 6.711, 8.966], [7.658, 3.497, 3.422], [3.002, 2.824, 0.297], [8.793, 5.568, 5.468], [0.358, 9.54, 7.932], [4.889, 0.647, 0.963], [9.05, 1.249, 1.707], [2.758, 8.861, 1.063], [1.533, 5.049, 6.647], [1.963, 9.728, 3.803], [8.008, 9.896, 3.261], [5.669, 2.186, 5.329], [5.677, 10.606, 9.625]], "Y": [[11.173, 3.791, 10.268], [1.062, 0.389, 0.453], [2.687, 1.177, 5.21], [9.941, 0.056, 5.736], [0.119, 3.069, 2.828]]}}, "structure_relaxed_by_dft": {"cubic_cell_side_angstrom": 11.148, "positions_angstrom": {"Al": [[7.864, 4.291, 9.322], [5.791, 3.628, 0.956], [5.325, 7.298, 0.65], [3.078, 4.141, 4.305], [0.149, 7.513, 5.579], [7.253, 1.999, 10.473], [5.027, 10.547, 3.959]], "O": [[11.1, 9.75, 0.326], [7.051, 2.422, 4.505], [10.234, 2.168, 4.958], [6.784, 4.963, 8.195], [10.543, 2.415, 7.581], [8.676, 6.065, 1.568], [10.643, 4.445, 1.139], [5.976, 1.825, 0.663], [7.949, 2.546, 8.823], [5.46, 7.121, 7.723], [8.687, 1.464, 0.139], [6.469, 3.973, 2.464], [8.974, 9.057, 10.245], [6.438, 0.806, 9.147], [6.883, 3.775, 10.731], [7.928, 7.268, 8.574], [1.169, 6.581, 6.596], [9.12, 9.885, 4.359], [6.147, 6.745, 2.075], [8.78, 2.628, 2.558], [5.467, 10.626, 0.033], [7.477, 6.351, 6.066], [2.462, 9.614, 10.738], [4.471, 3.089, 4.729], [1.341, 8.074, 4.024], [9.107, 4.285, 6.439], [4.991, 0.681, 5.185], [4.221, 10.451, 8.885], [4.06, 3.737, 1.066], [1.71, 1.325, 7.065], [3.43, 1.183, 0.411], [3.434, 9.875, 4.393], [8.151, 0.598, 6.901], [2.418, 5.542, 3.36], [0.402, 4.198, 5.721], [5.0, 6.411, 10.384], [6.497, 9.713, 3.831], [1.056, 10.839, 4.461], [1.404, 4.285, 8.089], [1.927, 9.808, 8.064], [2.014, 2.766, 3.869], [3.68, 5.334, 8.479], [2.008, 7.45, 1.473], [11.144, 8.474, 9.096], [2.913, 4.71, 5.919], [11.041, 9.024, 6.422], [3.089, 3.097, 9.835], [8.127, 0.024, 2.294], [4.706, 0.289, 2.503], [2.105, 9.916, 2.139], [6.55, 9.315, 9.221], [6.048, 2.279, 6.903], [4.276, 8.559, 1.12], [3.377, 7.886, 9.037], [7.082, 7.708, 0.069], [10.64, 1.123, 1.892], [1.678, 5.139, 10.46], [0.659, 1.501, 9.695], [10.826, 10.99, 7.918], [9.425, 4.798, 9.698], [8.404, 4.74, 4.055], [8.267, 8.535, 2.296], [9.904, 6.614, 5.168], [1.487, 2.681, 0.909], [10.558, 7.117, 0.146], [11.12, 6.375, 2.653]], "Si": [[7.225, 1.547, 7.747], [7.609, 7.24, 1.653], [1.525, 6.759, 2.856], [7.668, 8.299, 9.773], [3.009, 9.415, 9.174], [10.49, 8.585, 10.6], [6.917, 6.413, 7.581], [0.495, 1.303, 8.106], [10.328, 3.238, 6.178], [2.54, 4.541, 9.269], [10.266, 6.004, 1.294], [4.438, 6.673, 8.903], [7.635, 3.468, 3.397], [2.989, 2.822, 0.302], [8.746, 5.548, 5.431], [0.351, 9.479, 7.9], [4.888, 0.654, 0.991], [9.016, 1.223, 1.695], [2.721, 8.832, 1.039], [1.524, 5.017, 6.606], [1.945, 9.68, 3.795], [7.985, 9.833, 3.249], [5.664, 2.181, 5.309], [5.658, 10.575, 9.587]], "Y": [[11.103, 3.772, 10.219], [1.05, 0.393, 0.476], [2.679, 1.164, 5.198], [9.927, 0.046, 5.7], [0.122, 3.06, 2.837]]}}, "run_times": ["melt and quench on the learned potential PET-MAD-S 1.6 (with VASP's single points, to correct its pressure), 6 runs (97 to 102 atoms): 3,140 to 19,658 s each on 4 vCPUs (AMD EPYC, Intel Xeon).", "r²SCAN+rVV10 relaxation in VASP, 6 runs (97 to 102 atoms): 195 to 531 s each on 16 vCPUs (AMD EPYC, Intel Xeon).", "r²SCAN response to a field in VASP, 4 runs (97 to 102 atoms): 949 to 2,365 s each on 16 vCPUs (AMD EPYC, Intel Xeon).", "r²SCAN response to a field in VASP (again, by damped steps, as the Born charges had missed their sum rule) (102 atoms): 1,784 s on 16 vCPUs (AMD EPYC).", "r²SCAN+rVV10 force constants in VASP, 4 runs (97 to 102 atoms): 509 to 728 s each on 16 vCPUs (AMD EPYC, Intel Xeon).", "r²SCAN+rVV10 elastic constants in VASP, 6 runs (97 to 102 atoms): 767 to 1,150 s each on 16 vCPUs (AMD EPYC, Intel Xeon).", "HSE06 levels in VASP, 4 runs (97 to 102 atoms): 139 to 271 s each on 16 vCPUs (AMD EPYC).", "r²SCAN optical spectrum in VASP, 4 runs (97 to 102 atoms): 556 to 902 s each on 16 vCPUs (AMD EPYC)."]}